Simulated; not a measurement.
{"formula": "Ir2HfAl", "space_group": "I4/mmm", "property": "electric field gradients and quadrupole couplings", "method": {"name": "r²SCAN", "program": "dft", "known_error": "These runs use's own PAW data, which differ from the ground state's."}, "notes": ["The gradients are for atoms at rest. Vzz is the tensor's principal value of largest size. A coupling is the size of eQVzz/h, for the isotope's tabulated quadrupole moment Q (Stone, IAEA, INDC(NDS)-0833, 2021).", "Spin–orbit coupling is left out, which can move the gradients at and beside Ir and Hf. In our tests it moved some heavy elements' by next to nothing, and Bi's in Bi₂Se₃ by over half."], "caution": "Some of these results are doubtful; see the notes after them.", "structure": {"cell": {"a": 4.226, "c": 6.963}, "sites": [["Ir", "4d", 0, 0.5, 0.25], ["Hf", "2a", 0, 0, 0], ["Al", "2b", 0, 0, 0.5]], "relaxed_in": "r²SCAN", "starting_structure": "a calculated one from the Open Quantum Materials Database"}, "values": {"sites": {"Ir": {"Vzz_1e21_V_per_m2": 10.4, "asymmetry": 0.0, "Vzz_axis": "along c", "isotope": "191Ir", "quadrupole_coupling_size_MHz": 206, "highest_NQR_line_MHz": 103}, "Hf": {"Vzz_1e21_V_per_m2": -1.97, "asymmetry": 0.0, "isotope": "177Hf", "quadrupole_coupling_size_MHz": 161, "highest_NQR_line_MHz": 34.4}, "Al": {"Vzz_1e21_V_per_m2": 0.41, "asymmetry": 0.0, "isotope": "27Al", "quadrupole_coupling_size_MHz": 1.45, "highest_NQR_line_MHz": 0.436}}}, "ground_state": {"method": "r²SCAN", "program": "dft", "energy_above_hull_meV_per_atom": 0, "magnetic_order": "none"}, "notes_on_the_results": {"notes": ["By Löwdin's projections in the DFT code, Ir's d orbitals hold 8.06 electrons, and dxy + dx²−y² − (dxz + dyz)/2 − dz² is −0.11, with z along the axis of Vzz. These counts move charge from anions to cations, so they compare only between sites with like neighbours, and to about 0.03 electron. A positive imbalance makes Vzz more positive, but uneven p orbitals, which aren't counted, often outweigh it.", "The gradient at Ir is less sure than the known error says.", "At Hf and Al, a coarser mesh of k-points may change the gradient by up to a quarter, or by 0.04 × 10²¹ V/m² where it is small."]}, "run_times": {"this_property": ["r²SCAN single point with electric field gradients (4 atoms, 16,384 k-points): 2.1 min on 4 vCPUs (Intel Xeon).", "r²SCAN single point with electric field gradients on a coarser k-mesh as a check (4 atoms, 19×19×19 k-mesh): 60 s on 4 vCPUs (Intel Xeon).", "r²SCAN single point (4 atoms, 3,456 k-points): 22 s on 4 vCPUs (AMD EPYC).", "Together these used 14 vCPU-minutes."]}}